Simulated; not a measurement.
{"formula": "(NH4)2S2O8", "space_group": "P2_1/c", "property": "relaxed structure and formation energy", "method": {"name": "r²SCAN+rVV10", "program": "dft", "known_error": "On molecular and organic crystals with hydrogen in our tests, none with a Hubbard U, it put 14 formation energies 0.1 eV per atom below their measured enthalpies, and made volumes 5% too small, on average. Its competing phases and elements may have used any of our builds. Put on one zero, their energies agreed within 0.13 meV per atom in nine of ten, but about one magnetic run in fifty ended in another state."}, "notes": ["The hull is built from a list of measured and predicted phases of these elements, in the same method. Most of those were relaxed by a learned potential and then loosely by DFT, which in a few left the potential's cell as it was.", "The formation energy leaves out zero-point energy, which matters with so much hydrogen, and in our tests those of compounds rich in N–H bonds lay 0.06 to 0.19 eV per atom below their measured enthalpies.", "The cohesive energy is relative to free atoms, and not to free molecules.", "A label such as H1 counts that element's sites, in the structure's order.", "Our list of phases has no other structure of this formula, so none was compared.", "In a crystal of molecules, the gap in r²SCAN+rVV10 was typically 35 to 45% narrower than by G₀W₀ in our tests."], "structure": {"cell": {"a": 6.157, "b": 7.791, "c": 9.379, "beta": 126.75}, "sites": [["N", "4e", 0.0678, 0.1121, 0.3403], ["H", "4e", 0.0459, 0.7085, 0.2476], ["H", "4e", 0.0582, 0.5159, 0.1739], ["H", "4e", 0.1939, 0.0627, 0.3133], ["H", "4e", 0.1774, 0.1569, 0.4686], ["S", "4e", 0.4253, 0.6503, 0.6388], ["O", "4e", 0.2404, 0.5921, 0.6747], ["O", "4e", 0.291, 0.1602, 0.7073], ["O", "4e", 0.3369, 0.7045, 0.0203], ["O", "4e", 0.4087, 0.0193, 0.0253]], "relaxed_in": "r²SCAN+rVV10", "before_relaxation": {"source": "a measured one from the Crystallography Open Database", "space_group": "P2_1/c", "cell": {"a": 6.134, "b": 7.936, "c": 9.47, "beta": 125.23}, "sites": [["N", "4e", 0.0812, 0.1152, 0.3524], ["H", "4e", 0.009, 0.7074, 0.198], ["H", "4e", 0.029, 0.5329, 0.169], ["H", "4e", 0.1823, 0.089, 0.318], ["H", "4e", 0.186, 0.134, 0.465], ["S", "4e", 0.4236, 0.6451, 0.6375], ["O", "4e", 0.24, 0.589, 0.6752], ["O", "4e", 0.2992, 0.1515, 0.716], ["O", "4e", 0.3413, 0.7112, 0.0257], ["O", "4e", 0.4049, 0.0186, 0.0232]]}}, "values": {"formation_energy_eV_per_atom": -0.928, "energy_above_hull_meV_per_atom": 126, "cohesive_energy_eV_per_atom": 3.79, "band_gap_eV": 4.59, "gap_is_direct": false, "least_direct_gap_eV": 4.61, "density_g_per_cm3": 2.1, "volume_Å3_per_atom": 9.01, "magnetic_order": "none", "dimensions_of_bonding": 0, "is_polar": false, "nearest_neighbours_Å": {"N–H": 1.02, "S–O": 1.44, "O–O": 1.49}, "neighbours": {"N": "4 H (2 at 1.02 and 2 at 1.03 Å)", "H1": "1 N at 1.02 Å, facing 1 O at 2.17 Å (N–H···O 150°)", "H2, H3 and H4": "1 N at 1.02 to 1.03 Å, facing 1 O at 1.87 to 1.92 Å (N–H···O 148 to 178°)", "S": "4 O (2 at 1.44, 1 at 1.46 and 1 at 1.66 Å)", "O1, O2 and O3": "1 S at 1.44 to 1.46 Å", "O4": "1 O at 1.49 Å and 1 S at 1.66 Å (O–O–S 106°)"}, "lowest_mixture_of_other_formulas": [{"formula": "NH4(H2SO4)(HSO4)", "space_group": "P2_1/c", "share_of_atoms": 0.75, "formation_energy_eV_per_atom": -1.121, "structure_is_from": "the Materials Project"}, {"formula": "(NH4)3(HSO4)(SO4)", "space_group": "P-1", "share_of_atoms": 0.217, "formation_energy_eV_per_atom": -0.974}, {"formula": "N2", "space_group": "P4_2/mnm", "share_of_atoms": 0.033, "formation_energy_eV_per_atom": -0.047, "structure_is_from": "the Materials Project"}], "energy_above_that_mixture_meV_per_atom": 126}, "measured": ["Measured at 153 K: a = 6.134 Å, b = 7.936 Å, c = 9.470 Å and β = 125.23° (Guo et al., The Journal of Organic Chemistry, 2017; COD 4032147). The relaxed volume is 4.3% smaller. In the measured cell, the relaxed fractional coordinates put every atom but H within 0.10 Å of its measured place, and every H within 0.39 Å. A measured place of H is often rough, above all where it was found with X-rays, which hardly see H and put it too near the atom that it is bonded to.", "Measured: density 1.982 g/cm³ (298 K).", "Measured: density 1.982 g/cm³ (single crystal, measured density).", "Measured: formation enthalpy -392.5 kcal/mol (298 K).", "Measured: formation enthalpy -396.4 kcal/mol (298 K).", "Measured: formation enthalpy -392.5 kcal/mol, or -0.851 eV/atom (298 K).", "Measured: volume 9.40 Å³/atom (118 K, diffraction).", "Measured: volume 9.41 Å³/atom (153 K, diffraction)."], "notes_on_the_results": {"notes": ["DFT reaches this structure both by itself and after a learned potential has taken the relaxation's first steps. No distortion of lower symmetry was looked for, except any that an order of spins or orbitals brings, so the crystal may be unstable against one.", "The strongest bonds, judged by their lengths, form separate S₂O₈ and NH₄ groups, and the shortest contact between those is H–O at 1.87 Å. Between atoms other than H it is N–O at 2.84 Å.", "The formation energy is relative to N₂ molecules, H₂ molecules, orthorhombic S₈ and O₂ molecules.", "The relaxed crystal is itself among the listed phases, one from the Materials Project, and the Materials Project or the COD lists a sample in its space group.", "No moments survive from a start with parallel spins.", "The band gap is indirect, from a point near k = (0.16, 0, −0.07) to a point near k = (0.4, 0, −0.4). At their nearest, the two edges' k-points lie 0.26 Å⁻¹ apart. The least direct gap lies at a point near k = (0.34, 0, −0.31). Here k is in the reciprocal axes of the conventional cell."]}, "run_times": {"relaxation_and_ground_state": ["The learned potential PET-MAD, first guess at the structure, which DFT may not use (40 atoms): 15 s on 4 vCPUs (Intel Xeon).", "r²SCAN+rVV10 single point, 2 runs (40 atoms, 24 k-points, spin-polarised): 9 s each on 16 vCPUs (Intel Xeon).", "r²SCAN+rVV10 relaxation, 3 runs (40 atoms): from 12 s (112 k-points, 2 steps) to 24 s (24 k-points, 15 steps) on 16 vCPUs (Intel Xeon), summing to 59 s.", "r²SCAN+rVV10 single point with band energies, 3 runs (40 atoms, 36 k-points): from 5 s (bands at 21 k-points) to 15 s (bands at 75 k-points) on 16 vCPUs, summing to 28 s.", "Together these used 29 vCPU-minutes."]}}